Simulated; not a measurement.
{"formula": "BaWO4", "space_group": "P2_1/c", "property": "point defect", "of": {"defect": "Y on Ba's site", "site": ["Ba", "4e", 0.4969, 0.5633, 0.8536]}, "method": {"name": "r²SCAN supercell at one k-point, searched from several starting structures in PBEsol, relaxed in VASP, given its energies by single points in our DFT code, corrected for its size, and set against HSE06's band edges", "program": "VASP 6.6.1 for the supercells' structures, with our DFT code for their energies, our DFT code for the band edges and the permittivity, and pydefect 0.10.1 for the correction", "known_error": "Twenty donors' levels were 0.15 eV from measured ones on average, but the seven deeper than 0.1 eV were 0.4 off and the worst 1.4; formation energies were 0.5 eV off for Schottky and Frenkel pairs, nearly all in halides, and a like calculation of neutral oxygen vacancies was 0.8 eV off. All those tests but the oxygen vacancies' had VASP's energies for the supercells, and not our DFT code's. The cells weren't relaxed again in our DFT code, which would usually change the energies only slightly. A capture's relaxation and emission peak are more sensitive to that."}, "notes": ["The remaining notes are on the crystal's structure and ground state.", "A real form can lie above another if it is made at high pressure or temperature. DFT can also misrank two forms, as r²SCAN puts rutile above anatase, and hcp Co above bcc.", "In a wide-gap oxide of Ti, V, Nb, Ta, Mo or W, the gap in r²SCAN is typically 0 to 15% below the measured edge of absorption, by our tests."], "caution": "Some of these results are doubtful; see the notes after them.", "structure": {"cell": {"a": 7.513, "b": 7.168, "c": 14.758, "beta": 116.23}, "sites": [["Ba", "4e", -0.0002, 0.1539, 0.1574], ["Ba", "4e", 0.4969, 0.5633, 0.8536], ["W", "4e", 0.0112, 0.1563, 0.4186], ["W", "4e", 0.4269, 0.5546, 0.5838], ["O", "4e", 0.1237, 0.0736, 0.5746], ["O", "4e", 0.1437, 0.7515, 0.7056], ["O", "4e", 0.1606, 0.1358, 0.974], ["O", "4e", 0.1779, 0.0232, 0.3875], ["O", "4e", 0.2235, 0.7264, 0.5465], ["O", "4e", 0.3797, 0.0856, 0.1718], ["O", "4e", 0.374, 0.1885, 0.83], ["O", "4e", 0.4223, 0.635, 0.4464]], "relaxed_in": "r²SCAN", "starting_structure": "a calculated one from the Materials Project"}, "values": {"host_band_gap_eV": 5.13, "stable_charges": [1, 0], "further_charges_may_be_stable": true, "transition_levels": [{"charges": "+1/0", "above_valence_band_eV": 4.09, "below_conduction_band_eV": 1.04, "kind": "electron localised at the defect"}], "formation_energy_with_fermi_level_at_valence_band_top_eV": {"+1": -2.77, "0": 1.33}, "formation_energy_with_fermi_level_in_mid_gap_eV": -0.2, "growth_for_these_energies": {"favours_the_defect": "most", "chemical_potentials_from_elements_at_0_K_eV": {"Y": -5.36, "Ba": -4.26}, "in_equilibrium_with": ["elemental W", "solid BaW₃O₉ from Alexandria", "solid Y₂WO₆ from the Materials Project"]}, "unpaired_electrons": {"+1": 0, "0": 1}, "capture_of_a_carrier": {"charge_before": 0, "captures": "hole", "zero_phonon_line_eV": 4.09, "relaxation_energy_eV": 1.05, "mean_phonon_energy_meV": 76, "huang_rhys_factor": 13.8, "classical_barrier_to_nonradiative_capture_eV": 2.2, "emission_peak_if_radiative_eV": 3.04, "emission_width_at_300_K_eV": 0.7}}, "ground_state": {"method": "r²SCAN", "program": "our DFT code", "energy_above_hull_meV_per_atom": 35, "magnetic_order": "none"}, "notes_on_the_results": {"notes": ["Charges from +1 to −3 were calculated, in a supercell of 96 atoms whose images lie 10.4 Å apart. There, at one mean-value k-point, away from Γ, VASP relaxed 21 defect structures with PBEsol, and then, with r²SCAN, the best at each charge that the defect held. A relaxation stops, often at its first step in the second functional, once it is predicted to gain under 4 meV more in the first or 8 meV in the second, and that gain is counted. One that runs out of steps may have up to 50 meV left. The size correction (after Kumagai and Oba) uses a static permittivity of 13.5 to 18.4 by axis. Of two sites it is on the one that is lowest at a charge of +1, by 0.39 eV in PBEsol. Its other charges were started only there, and on another site its levels may differ.", "Aligned by the mean electrostatic potential, HSE06's valence-band top lies 0.71 eV below r²SCAN's, and its conduction-band bottom 0.41 eV above r²SCAN's, whose gap is 4.02 eV with the supercell's settings. These values leave out spin–orbit coupling, which narrows the ground state's gap by 0.06 eV. Unless it is said below, a deep level stays put while those edges move, so its depth changes by that edge's shift.", "The formation energies and levels are from single points in our DFT code with r²SCAN, at the same k-point, on the structures that VASP relaxed: the perfect cell's and the defect's at charges of +1, 0 and −1, and also as the trapped electron distorts it. The elements' energies are our DFT code's too, as the chemical potentials are. The structures, the spins, the orbitals that decide which states count and the relaxation that follows a capture are VASP's. So are r²SCAN's own gap and band edges above, and the energy by which the perfect crystal traps a carrier, which therefore compares only roughly with the energies here.", "At the level (+1/0) the electron is localised on a single W (one with 6 O neighbours). Its energy is taken from the orbital that it fills, in the distorted cell with that orbital empty, since r²SCAN would spread it out, and moves with the conduction-band bottom from r²SCAN to HSE06. It isn't known whether the defect can turn negative, since no starting structure put a second electron into the first one's distortion.", "At a charge of +1, it has 7 O at 2.31 to 2.54 Å, where Ba had 8 O at 2.57 to 3.11 Å (of which 1 O is now 3.85 Å away), and lies 0.4 Å off the site, and one O atom has moved 0.7 Å towards the defect's site. At a charge of 0 the defect has the localised electron. 69% of its orbital is on one W, with 16% in all on two O nearby. The W's 6 bonds to O, of 1.76 to 2.29 Å, change by between −0.01 and +0.12 Å.", "At a charge of 0 the defect can capture a hole from the valence-band top, which frees 4.09 eV. The atoms then move, by 2.9 amu^½ Å in mass-weighted distance, and give 1.05 eV to phonons, so the emission peaks at 3.04 eV. Of that relaxation, 0.30 eV is the correction for the cell's size, mostly for the ions' polarisation beyond it. The motion and its forces are only those within the cell. By the forces that set off that motion, the phonons' mean energy is 76 meV, and so the Huang–Rhys factor is 14. That makes the band 0.67 eV wide at half its height in the cold, and 0.70 eV at 300 K. The two states' parabolas cross 2.2 eV up, which is the classical barrier to capture without light. Any error in HSE06's gap passes into these energies. Stiff modes rule the phonons' mean energy, so the Huang–Rhys factor is a lower bound. The hole is taken from its band's edge, though by this method it first traps itself in this crystal, by 0.72 eV, which would lower the zero-phonon line by as much. In our tests in GaN, this method's emission peaks were 0.15 to 0.9 eV too low.", "At a charge of −1 the extra electrons spread widely from each of the search's usual starting structures that settled in PBEsol, whose conduction band lies too low. A DX centre isn't ruled out.", "These further numbers aren't settled. A state at a charge of −1 isn't counted, since this method can't put a further, loosely held electron on the same footing as the trapped first one. If it is counted, then by r²SCAN's own states, at +1, 0 and −1, without the trapped one, (+1/−1) lies 0.01 eV below the conduction-band bottom. A carrier in a wide orbital is counted from its band edge there, and moves with it from r²SCAN to HSE06. The energy of so spread an electron depends on the cell. At its one k-point, the perfect crystal's lowest empty level lies 0.00 eV above the conduction-band bottom.", "By this method an electron also traps itself in the perfect crystal, by 0.61 eV, so no more than the rest of its depth binds it to the defect.", "O₂ is taken as no richer than at 1000 K and 1 bar, and all else is at 0 K. With the Fermi level less than 2.77 eV above the valence-band top its energy is below zero, so it would form until it had pushed the Fermi level back.", "Only the nearest neighbours are listed, so longer bonds may be left out. Where Y has a partly filled d shell, its levels are less sure, since r²SCAN misplaces such a shell. In such a compound of W, HSE06's gap may be too wide as well as too narrow, and the levels' depths err with it. The edges' error also passes into the formation energies of charged states, and of those with a shallow or localised carrier.", "The remaining notes are on the crystal's structure and ground state.", "The crystal lies 35 meV per atom above another structure of this formula, one from the Materials Project in space group I4_1/a."]}, "run_times": {"this_property": ["Our DFT code, r²SCAN single point (48 atoms, 18 k-points): 12 s on 16 vCPUs (AMD EPYC).", "Our DFT code, r²SCAN single point, 5 runs (96 atoms, 1 k-point): from 39 s (charged cell) to 2.5 min on 4 vCPUs (Intel Xeon), summing to 8.0 min.", "Our DFT code, HSE06 single point with band energies (48 atoms, 8 k-points, bands at 1 k-point): 2.3 min on 32 vCPUs (AMD EPYC).", "Our DFT code, r²SCAN single point with band energies (48 atoms, 32 k-points, bands at 4 k-points): 16 s on 16 vCPUs (AMD EPYC).", "Our DFT code, r²SCAN single point with band energies (48 atoms, 32 k-points, bands at 12 k-points): 70 s on 4 vCPUs (Intel Xeon).", "Our DFT code, r²SCAN DFPT Γ-point phonons, permittivity and Born charges with their ground state (48 atoms, 18 k-points, further k-points of its own for the field's response): 4.6 min on 16 vCPUs (AMD EPYC).", "pydefect, finite-size charge corrections, 30 runs: 2 to 5 s each on 4 vCPUs, summing to 88 s.", "Its runs, timed or not, include those on the perfect crystal, and any on an element, but not those behind its hull of competing phases."]}}